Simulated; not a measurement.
{"formula": "Ta3B4", "space_group": "Immm", "property": "relaxed structure and formation energy", "method": {"name": "r²SCAN", "program": "dft", "known_error": "On alloys and other crystals with few anions or none in our tests, it missed measured formation enthalpies by 0.05 eV per atom and volumes by 1.5% on average."}, "notes": ["A learned potential took the relaxation's first steps, and DFT finished it. No distortion of lower symmetry was looked for, except any that an order of spins or orbitals brings, so the crystal may be unstable against one.", "The values with spin–orbit coupling rest on a further run, with no atom moved. All the others leave it out.", "The hull is built from a list of measured and predicted phases of these elements, in the same method. Most of those were relaxed by a learned potential and then loosely by DFT, which in a few left the potential's cell as it was.", "In our tests the cohesive energies of 22 transition metals missed by 0.4 eV per atom on average, and a compound carries its elements' errors in proportion.", "The states at the Fermi level are averaged over about 0.1 eV.", "A label such as Ta1 counts that element's sites, in the structure's order.", "The formation energy is relative to bcc Ta and α-rhombohedral B.", "Our list of phases has no other structure of this formula, so none was compared."], "values": {"formation_energy_eV_per_atom": -0.827, "energy_above_hull_meV_per_atom": 0, "cohesive_energy_eV_per_atom": 7.77, "band_gap_eV": 0.0, "states_at_fermi_level_per_eV_per_atom": 0.24, "unenhanced_sommerfeld_coefficient_mJ_per_K2_per_mol_of_atoms": 0.58, "density_g_per_cm3": 13.49, "volume_Å3_per_atom": 10.3, "magnetic_order": "none", "formation_energy_with_spin_orbit_eV_per_atom": -0.826, "band_gap_with_spin_orbit_eV": 0.0, "states_at_fermi_level_with_spin_orbit_per_eV_per_atom": 0.24, "dimensions_of_bonding": 3, "is_polar": false, "nearest_neighbours_Å": {"B–B": 1.79, "Ta–B": 2.36}, "neighbours": {"Ta1": "12 B (8 at 2.44 and 4 at 2.49 Å) and 8 Ta (4 at 3.03, 2 at 3.13 and 2 at 3.29 Å)", "Ta2": "7 B (2 at 2.36, 4 at 2.38 and 1 at 2.54 Å) and 10 Ta at 2.91 to 3.29 Å", "B1": "3 B (1 at 1.79 and 2 at 1.85 Å) and 6 Ta (2 at 2.36 and 4 at 2.44 Å)", "B2": "2 B at 1.85 Å (116° apart) and 7 Ta (4 at 2.38, 2 at 2.49 and 1 at 2.54 Å)"}, "lowest_mixture_of_other_formulas": [{"formula": "Ta5B6", "space_group": "Cmmm", "share_of_atoms": 0.838, "formation_energy_eV_per_atom": -0.849, "structure_is_from": "the Materials Project"}, {"formula": "Ta5B12", "space_group": "R-3m", "share_of_atoms": 0.162, "formation_energy_eV_per_atom": -0.711, "structure_is_from": "our own calculations"}], "energy_above_that_mixture_meV_per_atom": 0}, "measured": ["Measured at an unlisted temperature: a = 3.130 Å, b = 3.290 Å and c = 14.000 Å (Acta Chemica Scandinavica, 1949; COD 1511517). The relaxed volume is 0.1% larger. In the measured cell, the relaxed fractional coordinates put every atom within 0.13 Å of its measured place. The coordinates given as measured for Ta₃B₄ (COD 1511517) are doubtful, since they give a B–B bond of 1.57 Å, far shorter than in related borides. So their distance from the relaxed ones may not be the method's error.", "The measured hardness is 32.9 GPa, a Vickers hardness, under 0.49 N (quoted by Akopov, thesis, 2018).", "Measured: density 13.6 g/cm³ (Nb3B4 type, X-ray).", "Measured: density 13.5 g/cm³ (D7b, orthorhombic).", "Measured: volume 10.30 Å³/atom (diffraction)."], "structure": {"cell": {"a": 3.134, "b": 3.288, "c": 13.997}, "sites": [["Ta", "2a", 0, 0, 0], ["Ta", "4j", 0.5, 0, 0.1851], ["B", "4i", 0, 0, 0.4359], ["B", "4j", 0.5, 0, 0.3663]], "relaxed_in": "r²SCAN", "before_relaxation": {"source": "a measured one from the Crystallography Open Database", "space_group": "Immm", "cell": {"a": 3.13, "b": 3.29, "c": 14}, "sites": [["Ta", "2a", 0, 0, 0], ["Ta", "4j", 0.5, 0, 0.18], ["B", "4i", 0, 0, 0.444], ["B", "4j", 0.5, 0, 0.375]]}}, "notes_on_the_results": {"notes": ["The relaxed crystal is itself among the listed phases, one from the Materials Project, and the Materials Project or the COD lists a sample in its space group.", "No lower state came from starting with parallel spins."]}, "run_times": {"relaxation_and_ground_state": ["r²SCAN single point, 5 runs (7 atoms): from 6 s (480 k-points, light settings) to 15 s (480 k-points, spin-polarised, light settings) on 4 vCPUs (AMD EPYC), summing to 50 s.", "r²SCAN relaxation (7 atoms, 512 k-points, 6 steps): 23 s on 4 vCPUs (AMD EPYC).", "r²SCAN single point with band energies (7 atoms, 640 k-points, bands at 512 k-points): 4 s on 16 vCPUs (AMD EPYC).", "r²SCAN single point with density of states (7 atoms, 243 k-points, 1,944-point k-mesh for the density of states): 7 s on 4 vCPUs (AMD EPYC).", "r²SCAN+SOC single point with density of states (7 atoms, 243 k-points, 1,944-point k-mesh for the density of states): 13 s on 16 vCPUs (AMD EPYC).", "Together these used 9.9 vCPU-minutes."]}}